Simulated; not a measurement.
{"formula": "Ba4ZrRu3O12", "space_group": "R-3m", "property": "orbital make-up of the electronic states", "method": {"name": "r²SCAN, with Löwdin's projections of the states", "program": "our DFT code", "known_error": "In our tests on 61 crystals, our DFT code and VASP agreed within 0.05 eV on a centre and 1 point on a share nine times in ten, but another choice of orbitals often changes a share by 10 to 60% of itself, and typically moves a centre by 0.1 eV, or by 0.3 for an early metal's d and 0.7 for a metal's p."}, "notes": ["Our DFT code projects the states on free atoms' orbitals, made orthogonal by Löwdin's method, and our own script averages over energy, so counts and shares are approximate.", "A shell's centre is the mean energy of the middle 80% of its filled states, over all its element's atoms, and its marks are the means around their 10% and 90% points. Its count includes its share of the bonds, so a formally empty shell has one too.", "What a shell has below the lowest energy that is counted, as in the 2s bands of N, O and F, is left out, so its count can be short.", "Energies are from the valence-band top, and states are counted down to −12 eV, or −17 for Ba 5p. A shell may have gaps between its marks, so its centre is a mean and needn't be a level. Weight in a distant band can pull a mark far out, and the centre too.", "The shares of the highest filled and the lowest empty state are means over any states that are degenerate with them. Those within 0.3 eV can differ, since a flatter band nearby can outweigh that state.", "The rest of the states lies in shells that aren't named, such as most elements' outer s, or in no orbital, as between the atoms. Most metals' empty p shells aren't projected on, so their neighbours' counts and shares take in part of that weight.", "The empty d shell of Ba is projected on for the shares, and not for the counts.", "The d shell of Ba is wide enough to take in part of the neighbours' states, so its weight in the filled states can be too high.", "These states are calculated without spin–orbit coupling, which would split Ba 5p.", "The remaining notes are on the crystal's structure and ground state.", "r²SCAN can choose the wrong magnetic order, or give one to a crystal that really has none."], "caution": "The crystal's structure or ground state is in some doubt; see the notes after the results.", "values": {"filled_shells": {"Ba 5p": {"electrons_per_atom": 5.9, "centre_eV": -12.27, "lower_mark_eV": -12.7, "upper_mark_eV": -11.2}, "Zr 4d": {"electrons_per_atom": 1.9, "centre_eV": -4.5, "lower_mark_eV": -6.4, "upper_mark_eV": -2.1}, "Ru 4d": {"electrons_per_atom": 5.9, "centre_eV": -3.76, "lower_mark_eV": -6.5, "upper_mark_eV": -0.2}, "O 2p": {"electrons_per_atom": 5.0, "centre_eV": -3.83, "lower_mark_eV": -6.1, "upper_mark_eV": -1.9}}, "shares_within_0.3_eV_of_the_valence_band_top_percent": {"Ru 4d": 67, "O 2p": 28, "Ba 5d": 2, "Zr 4d": 1, "the rest": 2}, "shares_within_0.3_eV_of_the_conduction_band_bottom_percent": {"Ru 4d": 61, "O 2p": 31, "Ba 5d": 3, "Zr 4d": 2, "the rest": 2}, "shares_of_the_highest_filled_state_percent": {"Ru 4d": 63, "O 2p": 34, "Ba 5d": 1, "the rest": 1}, "shares_of_the_lowest_empty_state_percent": {"Ru 4d": 60, "O 2p": 28, "Ba 5d": 5, "Zr 4d": 4, "the rest": 3}}, "structure": {"cell": {"a": 5.809, "c": 28.89}, "sites": [["Ba", "6c", 0, 0, 0.129], ["Ba", "6c", 0, 0, 0.2865], ["Zr", "3a", 0, 0, 0], ["Ru", "3b", 0, 0, 0.5], ["Ru", "6c", 0, 0, 0.4127], ["O", "18h", 0.1553, 0.8447, 0.4556], ["O", "18h", 0.1633, 0.8367, 0.6256]], "relaxed_in": "r²SCAN", "starting_structure": "a calculated one from the Materials Project"}, "ground_state": {"method": "r²SCAN", "program": "our DFT code", "energy_above_hull_meV_per_atom": 0, "magnetic_order": "antiferromagnetic", "kind_of_order_is_decided_in_this_method": false}, "notes_on_the_results": {"notes": ["The highest energy at which Ba 5p holds most of the states is −11.86 eV, and the next band begins 4.80 eV above that.", "The remaining notes are on the crystal's structure and ground state.", "The magnetic order is undecided, since the states that were compared may fill their orbitals differently.", "Without a U, the gap in r²SCAN of a compound with moments on an open d shell can be several times too narrow.", "The ground state leaves out spin–orbit coupling, which is strong on Ru, and can change or remove the moments, and with them the order and any gap."]}, "run_times": {"this_property": ["Our DFT code, r²SCAN single point with density of states, 2 runs (40 atoms, 45 k-points, 360-point k-mesh for the density of states, spin-polarised): 6.3 to 8.1 min each on 16 vCPUs (AMD EPYC).", "Of these, the runs added for the analysis of the shells used 1.7 vCPU-hours.", "Of these, the runs added for the analysis of the band edges used 2.1 vCPU-hours."]}}